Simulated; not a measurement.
{"what": "Modifying a surface, as before an etch: added H, on a rearranged form of bare C54-TiSi₂(001)", "coverage": "8 H atoms in the cell, which is 5.1 per nm², or 1 for each (1×1) cell of the unreconstructed face", "series": "The coverage changes, through 1, 6, 8, 12, 18, 24 and 36 in the cell.", "method": "Plane-wave PAW DFT in our DFT code, with a smooth cutoff centred on 570 eV, a Γ-centred 3×3 mesh, a dipole correction, and Gaussian smearing of 0.2 eV, extrapolated to zero. Slabs and gases were relaxed in r²SCAN+rVV10. RPBE and rev-vdW-DF2 are single points on the r²SCAN+rVV10 structures and lattice, and of those only rev-vdW-DF2 has dispersion. The cell keeps the untreated lattice, so a modified layer can be strained. Energies have no zero-point, thermal or spin–orbit terms, and none is a barrier. Each slab's energy had a search for lower electronic states, spin-polarised ones included. Each gas is the lowest of a few shapes, in each functional's own lowest spin, which needn't be the measured ground state.", "starting_surface": "Ti₃₂Si₆₄, over 156.7 Å². The slab was cut from the bulk crystal, with 4 atomic layers. The lowest 2 are held at the bulk's places. This four-layer slab takes a slight (2×1) distortion, which is calculated and not a measured one. All that, and any count in its name, describes the surface as it was first made. A further search with nothing added, on learned potentials and then in DFT, found a rearranged form, which is the start here. Its energy against the first, in eV a cell, is -1.05 in r²SCAN+rVV10, -0.67 in RPBE and -0.69 in rev-vdW-DF2. Back bonds broken: 12 Si–Ti and 5 Si–Si. New ones: 1 Ti–Ti, 6 Si–Si and 7 Si–Ti. Atoms other than H, N, O, S and halogens that lie over 1.2 Å from the first places that they best match: 5 Si (up to 3.8 Å; 1 lifted, by up to 1.5) and 2 Ti (up to 3.9 Å). Its top, from which heights count, lies 1.5 Å above the first form's. A real surface needn't have this form.", "search": "Basin hopping with short anneals, on the learned potentials PET-MAD-XS and PET-MAD-S (1.6), which have no spin, tried 7,919 structures, with the added atoms on the surface, in its bonds and beneath it. From the lowest, 200 more were tried on another learned potential. The lowest from a search that began on the surface as it was first made was a start and a candidate too. The lowest structures with other added elements were also tried here, first on a learned potential. The surface's own atoms could move, but none was added or lost. A structure didn't count if a molecule had come off (but for a hydride that hydrogen bonds hold), if two like added atoms had bonded, if one lay among the held atoms, or if it stood over 6 Å above the starting top. DFT calculated 22 of them and relaxed 11, with PET-MAD-S choosing the optimiser's steps. DFT ranked them without spin, apart from the few that had a search for lower states. The lowest in this cell needn't be the real surface's form, nor one that it can reach.", "known_errors": "This surface's values haven't been checked against measurements. On elemental metals, r²SCAN+rVV10 overbound 14 measured adatoms by a mean 12% of their bonds (0.41 eV), and RPBE erred by 5%. Against nine measured enthalpies of reactions among main-group gases, the bare electronic energies were off by a mean 2% (0.16 eV) in r²SCAN+rVV10, 8% in RPBE, 5% in rev-vdW-DF2 and 2% in HSE06. Against four of tungsten's fluorides, which also lack spin–orbit coupling, r²SCAN+rVV10 overbound by a mean 7% (0.9 eV). Removal energies haven't been checked against measurements, and aren't etch rates. They can jump by several eV between coverages, with how well the hole heals. Of about 1,600 whose remaining atoms another calculation also reached, a fifth were over 10% lower with the rest in its lowest known form. RPBE's removal energies can be far below the others'. In one test each on Si, TiN and HfO₂, relaxing the slabs in RPBE at its own volume raised them by 1, 5 and 19% (up to 0.65 eV), which closed under a fifth of that difference. A second search, twice as hard and from another seed, ended over 0.05 eV a cell above or below the first in 3 of 78 plain overlayers, and in 33 of 76 rebuilt layers. Those 33 differed by a median 3% of the mean reaction energy (0.04 eV), and four by over 10%. On the same structures and one k-point, VASP differed from our DFT code by a mean 0.7% in both 173 reaction energies (0.01 eV) and 100 removal energies (0.03 eV).", "lowest_structure_in_r²SCAN+rVV10": "The added atoms lie on the surface, and break none of its back bonds. New bonds among the surface's own atoms: 1 Si–Ti.", "reaction_energies_eV (negative is downhill)": [{"reaction": "1/2 H₂(g) → H(surface)", "mean_from_the_starting_surface": {"r²SCAN+rVV10": -0.21, "RPBE": -0.03, "rev-vdW-DF2": -0.17}, "methods_on_its_sign": "too near zero to tell", "mean_from_6_to_8_in_the_cell": {"r²SCAN+rVV10": -0.18, "RPBE": -0.08, "rev-vdW-DF2": -0.26}}, {"reaction": "H(g) → H(surface)", "mean_from_the_starting_surface": {"r²SCAN+rVV10": -2.54, "RPBE": -2.32, "rev-vdW-DF2": -2.6}, "methods_on_its_sign": "they agree"}], "taking_off_an_atom": {"about": "The energy to take one atom of the surface into the gas, alone or with ligands from within 5 Å. PET-MAD-S ranked up to 12 unlike atoms that have enough within that reach, mostly with only their own and the nearest others, and DFT relaxed what the easiest of those left behind. That had no further search, so each value is an upper bound on its reaction's energy in this cell. A lone atom was taken from a modified site. Bonds and moves are net changes, since a like atom can drop into the hole. Only these products were tried.", "from_this_surface": [{"leaves_as": "Ti(g)", "its_unpaired_electrons_in_r²SCAN+rVV10": 4, "energy_eV": {"r²SCAN+rVV10": 6.5, "RPBE": 6.23, "rev-vdW-DF2": 6.89}, "methods_on_the_sign": "they agree", "bonds_cut": {"Ti–Ti": 1, "Si–Ti": 5, "Ti–H": 1}, "net_bonds_gained_by_the_rest": {"Si–Si": 1, "Si–H": 1}, "atoms_tried": 6, "largest_move_of_the_rest_Å": 0.84}, {"leaves_as": "SiH₄(g)", "its_unpaired_electrons_in_r²SCAN+rVV10": 0, "energy_eV": {"r²SCAN+rVV10": 1.6, "RPBE": 0.64, "rev-vdW-DF2": 1.55}, "methods_on_the_sign": "they agree", "bonds_cut": {"Si–Ti": 2, "Si–Si": 2, "Si–H": 3, "Ti–H": 3}, "net_bonds_gained_by_the_rest": {"Si–Si": 2}, "its_ligands": "It had 1 of its 4 ligands, and took 3 from other atoms.", "atoms_tried": 7, "largest_move_of_the_rest_Å": 0.93}], "from_the_starting_surface": [{"leaves_as": "Ti(g)", "its_unpaired_electrons_in_r²SCAN+rVV10": 4, "energy_eV": {"r²SCAN+rVV10": 6.74, "RPBE": 6.46, "rev-vdW-DF2": 7.1}, "methods_on_the_sign": "they agree", "bonds_cut": {"Ti–Ti": 1, "Si–Ti": 6}, "atoms_tried": 8, "largest_move_of_the_rest_Å": 0.59}]}, "the_modified_layer": {"about": "All in r²SCAN+rVV10, as means over each group. For the surface's own atoms, two numbers are the values before and after the modification. Bonds are judged by distance. A back bond joins two of the starting surface's atoms, other than H and terminal groups, and counts as broken once it's 25% longer or another atom has gone into it. ICOHP (more negative for a stronger covalent bond, and not a bond energy) and the bond order ICOBI come from our DFT code's own, still provisional projection, and compare only between bonds of the same elements. Bader's charges are left out where their basins are in doubt. Löwdin's depend on the projection, and show only trends.", "added_atoms": [{"atoms": "6 H, bonded to 1 Si and 1 Ti", "height_over_those_Å": 1.07, "Bader_charge_e": -0.67, "Löwdin_charge_e": -0.11, "H–Si": {"length_Å": 1.616, "range_Å": [1.59, 1.65], "ICOHP_eV": -4.33, "ICOBI": 0.57}, "H–Ti": {"length_Å": 1.942, "range_Å": [1.86, 2.04], "ICOHP_eV": -1.35, "ICOBI": 0.22}}, {"atoms": "1 H, bonded to 1 Si", "height_over_those_Å": 0.46, "Bader_charge_e": -0.68, "Löwdin_charge_e": -0.09, "H–Si": {"length_Å": 1.5, "ICOHP_eV": -5.92, "ICOBI": 0.83}}, {"atoms": "1 H, bonded to 2 Ti", "height_over_those_Å": 1.16, "Bader_charge_e": -0.57, "Löwdin_charge_e": -0.24, "H–Ti": {"length_Å": 1.869, "ICOHP_eV": -1.96, "ICOBI": 0.35}}], "lowest_and_highest_added_atom_over_the_starting_top_Å": [-1.99, -0.05], "mean_distance_to_the_nearest_like_added_atom_Å": {"H": 2.99}, "the_surface's_atoms": [{"atoms": "2 Si, bonded to 1 H of the added atoms", "rise_Å": 0.0, "Bader_charge_e": [-0.59, 0.01], "change_of_Löwdin_charge_e": 0.17, "back_bonds_an_atom": {"before": 5.0, "kept": 5.0, "new": {"Ti": 0.5}}, "kept_back_bonds": {"to": "Si, Ti", "length_Å": [2.521, 2.569], "ICOHP_eV": [-3.19, -2.76], "ICOBI": [0.528, 0.445]}}, {"atoms": "1 Si, bonded to 2 H of the added atoms", "rise_Å": 0.17, "Bader_charge_e": [-0.45, 0.64], "change_of_Löwdin_charge_e": 0.21, "back_bonds_an_atom": {"before": 4.0, "kept": 4.0, "new": {"Ti": 1.0, "Si": 1.0}}, "kept_back_bonds": {"to": "Si, Ti", "length_Å": [2.524, 2.689], "ICOHP_eV": [-2.88, -1.87], "ICOBI": [0.504, 0.325]}}, {"atoms": "1 Si, bonded to 3 H of the added atoms", "rise_Å": 0.27, "Bader_charge_e": [-0.52, 1.35], "change_of_Löwdin_charge_e": 0.41, "back_bonds_an_atom": {"before": 6.0, "kept": 6.0}, "kept_back_bonds": {"to": "Si, Ti", "length_Å": [2.619, 2.804], "ICOHP_eV": [-2.54, -1.39], "ICOBI": [0.467, 0.236]}}, {"atoms": "6 Ti, bonded to 1 H of the added atoms", "rise_Å": 0.02, "Bader_charge_e": [1.24, 1.27], "change_of_Löwdin_charge_e": -0.01, "back_bonds_an_atom": {"before": 7.0, "kept": 7.0, "new": {"Si": 0.8}}, "kept_back_bonds": {"to": "Si, Ti", "length_Å": [2.648, 2.69], "ICOHP_eV": [-1.84, -1.7], "ICOBI": [0.393, 0.354]}}, {"atoms": "1 Ti, bonded to 2 H of the added atoms", "rise_Å": 0.02, "Bader_charge_e": [1.23, 1.32], "change_of_Löwdin_charge_e": -0.01, "back_bonds_an_atom": {"before": 8.0, "kept": 8.0}, "kept_back_bonds": {"to": "Si", "length_Å": [2.613, 2.658], "ICOHP_eV": [-1.86, -1.68], "ICOBI": [0.377, 0.34]}}], "broken_back_bonds_in_the_cell": 0}, "levels_eV": {"work_function_before_and_after": {"r²SCAN+rVV10": [4.5, 4.59], "RPBE": [4.3, 4.4], "rev-vdW-DF2": [4.58, 4.68]}, "its_change": {"r²SCAN+rVV10": 0.08, "RPBE": 0.1, "rev-vdW-DF2": 0.1}}, "other_structures": {"others_that_r²SCAN+rVV10_relaxed_to_within_0.01_to_0.2_eV_a_cell": 9, "some_with_other_sites_or_bonds (which needn't be the next lowest)": [{"r²SCAN+rVV10_energy_above_this_one_eV_a_cell": 0.01, "added_atoms": "5 H bonded to 1 Si and 1 Ti; 2 H bonded to 1 Si; 1 H bonded to 2 Ti. Broken bonds of the surface's own: 3. New ones: 1."}]}, "structure": {"about": "Relaxed in r²SCAN+rVV10, in Cartesian Å, and without its 48 deepest atoms.", "cell": [[12.547, 0.0, 0.0], [-1.763, 12.492, 0.0], [0.0, 0.0, 26.0]], "added": ["H -1.10 10.77 9.92", "H 0.23 6.12 9.78", "H 10.73 5.25 9.69", "H 3.33 3.95 9.64", "H 2.37 7.83 9.64", "H 8.04 0.84 9.55", "H -0.21 3.72 9.23", "H 1.75 3.27 7.99"], "others": ["Si 4.13 10.19 10.05", "Si 7.40 4.16 9.33", "Si -0.19 11.74 9.05", "Si 7.64 10.25 8.85", "Si -0.51 5.12 8.76", "Si 2.97 8.91 8.54", "Ti 2.33 11.54 8.54", "Ti 4.96 4.02 8.48", "Si 2.48 4.65 8.48", "Ti 6.85 1.79 8.46", "Ti 5.71 8.60 8.43", "Si 8.43 8.06 8.43", "Si 6.70 6.18 8.43", "Ti 9.41 5.61 8.42", "Ti 10.20 10.21 8.40", "Si 5.35 11.27 8.38", "Si 11.11 7.79 8.37", "Ti 1.31 6.92 8.35", "Si 0.49 9.49 8.33", "Ti 9.35 0.34 8.32", "Si 4.12 6.48 8.29", "Si 4.28 1.59 8.23", "Si 9.19 2.98 8.23", "Si 12.12 0.33 8.18", "Ti 7.25 4.60 6.42", "Ti -0.88 6.21 6.40", "Ti 2.75 3.12 6.38", "Si 3.36 0.47 6.34", "Ti -0.07 10.97 6.32", "Si 10.02 4.18 6.32", "Ti 6.23 0.03 6.32", "Si 5.49 2.60 6.31", "Si 2.70 10.40 6.31", "Si 5.31 9.93 6.30", "Si 0.90 1.19 6.30", "Si 8.92 6.82 6.27", "Ti 8.06 9.38 6.27", "Si 6.31 7.29 6.27", "Si 8.11 1.95 6.26", "Ti 3.59 7.82 6.26", "Si 10.76 8.86 6.26", "Si 4.50 5.23 6.26", "Ti 10.79 1.60 6.25", "Si 9.77 11.46 6.25", "Si 0.84 8.35 6.25", "Si 1.85 5.70 6.24", "Si -0.04 3.58 6.21", "Si 7.23 11.93 6.13"]}, "second_code": {"method": "r²SCAN+rVV10 single points on the same structures, in our DFT code and in VASP (600 eV), in eV. Both use one k-point, so they compare the codes and aren't converged values.", "1/2 H₂(g) → H(surface)": {"our DFT code": -0.21, "VASP": -0.21}}, "run_times": ["r²SCAN+rVV10 relaxation of the starting surface in our DFT code, with other functionals' single points, 2 runs (96 atoms): 1,681 to 2,673 s each on 16 vCPUs (AMD EPYC, Intel Xeon).", "r²SCAN+rVV10 relaxations of a gas in our DFT code, with other functionals' single points, 4 runs (1 to 5 atoms): 29 to 350 s each on 8 vCPUs (AMD EPYC).", "r²SCAN+rVV10 relaxations with the treatment undone, in our DFT code (96 atoms): 451 s on 32 vCPUs (AMD EPYC).", "r²SCAN+rVV10 relaxations of the surfaces that products leave behind, in our DFT code, with other functionals' single points, 2 runs (95 to 99 atoms): 2,106 to 4,772 s each on 32 vCPUs (AMD EPYC, Intel Xeon).", "basin hopping on the learned potentials PET-MAD-XS and PET-MAD-S (1.6), 3 runs (104 atoms): 1,278 to 3,273 s each on 16 vCPUs (AMD EPYC).", "relaxations with a learned potential, and not DFT, 2 runs (104 atoms): 2 to 23 s each on one shared H100.", "r²SCAN+rVV10 relaxations of a coverage's candidates in our DFT code, with other functionals' single points (104 atoms): 4,191 s on 32 vCPUs (Intel Xeon).", "single point with r²SCAN+rVV10 in our DFT code, 2 runs (96 to 104 atoms): 263 to 360 s each on 16 vCPUs (AMD EPYC)."]}